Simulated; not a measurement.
{"formula": "CaCr4O8", "space_group": "R-3m", "property": "orbital make-up of the electronic states", "method": {"name": "r²SCAN+U (U = 1 eV on Cr), with Löwdin's projections of the states", "program": "our DFT code", "known_error": "In our tests on eleven compounds of Cr to Ni, VASP's U, which acts on other orbitals than our DFT code's, gave the d states 1 to 9 points more of the valence edge, in one made the lowest empty state another band's, and moved the d states' centre up by up to 0.4 eV and the anion's p down by up to 0.6 in the five where those were compared, while another choice of orbitals often changes a share by 10 to 60% of itself."}, "notes": ["Our DFT code projects the states on free atoms' orbitals, made orthogonal by Löwdin's method, and our own script averages over energy, so counts and shares are approximate.", "A shell's centre is the mean energy of the middle 80% of its filled states, over all its element's atoms, and its marks are the means around their 10% and 90% points. Its count includes its share of the bonds, so a formally empty shell has one too.", "What a shell has below the lowest energy that is counted, as in the 2s bands of N, O and F, is left out, so its count can be short.", "Energies are from the Fermi level, and states are counted down to −12 eV. A shell may have gaps between its marks, so its centre is a mean and needn't be a level. Weight in a distant band can pull a mark far out, and the centre too.", "The U lowers the filled states of the shell that it acts on and raises the empty ones, so these figures depend on its size.", "Densities of states are of both spins, and are converged to about 5%, except beside narrow peaks and in dips. Those at the Fermi level are averaged over about 0.1 eV, so beside a steep edge they take in its tail.", "The rest of the states lies in shells that aren't named, such as most elements' outer s, or in no orbital, as between the atoms. Most metals' empty p shells aren't projected on, so their neighbours' counts and shares take in part of that weight.", "The empty d shell of Ca is projected on for the shares, and not for the counts.", "The d shell of Ca is wide enough to take in part of the neighbours' states, so its weight at the Fermi level can be too high.", "The remaining notes are on the crystal's structure and ground state.", "r²SCAN+U can choose the wrong magnetic order, or give one to a crystal that really has none."], "caution": "The crystal's structure or ground state is in some doubt; see the notes after the results.", "structure": {"cell": {"a": 5.809, "c": 16.529}, "sites": [["Ca", "3a", 0, 0, 0], ["Cr", "3b", 0, 0, 0.5], ["Cr", "9d", 0.5, 0, 0.5], ["O", "6c", 0, 0, 0.2229], ["O", "18h", 0.1645, 0.8355, 0.1052]], "relaxed_in": "r²SCAN+U (U = 1 eV on Cr)", "starting_structure": "a calculated one from the Alexandria database"}, "values": {"filled_shells": {"Cr 3d": {"electrons_per_atom": 4.0, "centre_eV": -2.74, "lower_mark_eV": -5.5, "upper_mark_eV": -0.3}, "O 2p": {"electrons_per_atom": 5.0, "centre_eV": -3.49, "lower_mark_eV": -5.3, "upper_mark_eV": -1.3}}, "states_at_the_fermi_level_per_eV_per_atom": 0.32, "mean_states_per_eV_per_atom_in_ranges_from_the_fermi_level": {"−1.5 to 0 eV": 0.56, "−0.3 to 0 eV": 0.72, "0 to 0.3 eV": 0.15, "0 to 1.5 eV": 0.1}, "shares_at_the_fermi_level_percent": {"Cr 3d": 59, "O 2p": 37, "the rest": 4}, "states_at_the_fermi_level_per_eV_per_atom_of_its_element": {"Ca 3d": 0.014, "Cr 3d": 0.61, "O 2p": 0.19}}, "ground_state": {"method": "r²SCAN+U", "program": "our DFT code", "energy_above_hull_meV_per_atom": 108, "magnetic_order": "ferromagnetic", "kind_of_order_is_decided_in_this_method": false}, "notes_on_the_results": {"notes": ["Within 1.5 eV of the Fermi level the density of states, per eV and atom and averaged over about 0.1 eV, is highest (0.83) at −0.85 eV. It stays above half of that from −0.97 to −0.03 eV. Within 1.5 eV of the Fermi level it is lowest (0.000) at the upper end of that range.", "The remaining notes are on the crystal's structure and ground state.", "The magnetic order is undecided, since the lowest states are too close to rank with confidence.", "The electrons with a U may settle in several states, and this is the lowest that a search found in this cell.", "The crystal comes out as a metal with its U, which suits insulators: a U favours moments, and an order of charges or orbitals that would open a gap can be missed."]}, "run_times": {"this_property": ["Our DFT code, r²SCAN+U single point with density of states, 2 runs (13 atoms, 8×8×8 k-mesh, 14×14×14 k-mesh for the density of states, spin-polarised): 46 s to 2.0 min each on 16 vCPUs.", "Of these, the runs added for the analysis of the shells (methods run: r²SCAN+U) used 33 vCPU-minutes.", "Of these, the runs added for the analysis of the Fermi level (methods run: r²SCAN+U) used 12 vCPU-minutes.", "A calculation may also rest on runs that weren't added for it."]}}